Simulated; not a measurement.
{"series": "Ions by the loss of Me from ReMeₙ, in the gas", "what_changes": "the number of Me ligands, n", "about": "These values are gathered from the members' own records, and the series may have further members that aren't given here. A pair of members is compared in the methods that have both. The methods disagree on it if two put it in opposite orders, each by more than any stated margin, and it's otherwise too close to tell if one is within that margin. Signs are counted likewise. A percentage is null where the mean size is within the margin. Agreement between methods doesn't show that they're right.", "quantities": [{"quantity": "the threshold at 0 K of dissociative attachment, with the electron on what is lost, in eV", "methods_and_checks": ["A threshold is the least energy that an electron has to bring for the parts at rest, with no barrier or resonance calculated, and a negative one means that the step gives out energy. Single points in PySCF, in a triple-zeta basis with diffuse functions (quadruple zeta for CCSD(T)), on ωB97X-D3(BJ) structures, with a shared spin–orbit shift and, unless the value is vertical, zero-point energy. A member may never have been made. Each ion has the lowest form that any start reached. Other isomers weren't searched for, and may lie lower. Thresholds of attachment aren't checked against measurements."], "members": [{"member": "e⁻ + ReMe → Re + CH3⁻", "ωB97M-V": 1.99, "PBE0-D3(BJ)": 2.27, "r²SCAN-D4": 2.34, "B2GP-PLYP-D3(BJ)": 2.11, "CCSD(T)": 1.87}, {"member": "e⁻ + ReMe3 → ReMe2 + CH3⁻", "ωB97M-V": 2.48, "PBE0-D3(BJ)": 2.75, "r²SCAN-D4": 2.92, "B2GP-PLYP-D3(BJ)": 2.67, "CCSD(T)": 2.49}, {"member": "e⁻ + ReMe4 → ReMe3 + CH3⁻", "ωB97M-V": 2.66, "PBE0-D3(BJ)": 2.81, "r²SCAN-D4": 2.7, "B2GP-PLYP-D3(BJ)": 2.76, "CCSD(T)": 2.6}], "agreement": {"margin": 0.05, "all methods": {"on_each_member's_sign": {"agree": 3, "disagree": 0}, "on_each_pair's_order": {"agree": 2, "disagree": 1}}, "PBE0-D3(BJ) against ωB97M-V": {"on_each_member's_sign": {"agree": 3, "disagree": 0}, "on_each_pair's_order": {"agree": 3, "disagree": 0}, "mean_difference": 0.233, "mean_absolute_difference_as_percent_of_the_mean_size": 9.8, "mean_absolute_difference_in_changes_between_members_as_percent_of_their_mean_size": 19.4}, "r²SCAN-D4 against ωB97M-V": {"on_each_member's_sign": {"agree": 3, "disagree": 0}, "on_each_pair's_order": {"agree": 2, "disagree": 1}, "mean_difference": 0.277, "mean_absolute_difference_as_percent_of_the_mean_size": 11.6, "mean_absolute_difference_in_changes_between_members_as_percent_of_their_mean_size": 59.7}, "B2GP-PLYP-D3(BJ) against ωB97M-V": {"on_each_member's_sign": {"agree": 3, "disagree": 0}, "on_each_pair's_order": {"agree": 3, "disagree": 0}, "mean_difference": 0.137, "mean_absolute_difference_as_percent_of_the_mean_size": 5.8, "mean_absolute_difference_in_changes_between_members_as_percent_of_their_mean_size": 13.4}, "CCSD(T) against ωB97M-V": {"on_each_member's_sign": {"agree": 3, "disagree": 0}, "on_each_pair's_order": {"agree": 3, "disagree": 0}, "mean_difference": -0.0567, "mean_absolute_difference_as_percent_of_the_mean_size": 2.7, "mean_absolute_difference_in_changes_between_members_as_percent_of_their_mean_size": 19.4}}}, {"quantity": "the threshold at 0 K of dissociative ionisation, in eV", "methods_and_checks": ["A threshold is the least energy that an electron has to bring for the parts at rest, with no barrier or resonance calculated, and a negative one means that the step gives out energy. Single points in PySCF, in a triple-zeta basis with diffuse functions (quadruple zeta for CCSD(T)), on ωB97X-D3(BJ) structures, with a shared spin–orbit shift and, unless the value is vertical, zero-point energy. A member may never have been made. Each ion has the lowest form that any start reached. Other isomers weren't searched for, and may lie lower. The check that follows covers only the members that are marked as within it. On 16 measured thresholds of dissociative ionisation (of halomethanes, three hydrides and three carbonyls), ωB97M-V is off by a mean of 0.25 eV (2.1%), which passes the limit of 3% that was set beforehand, as do its trends."], "members": [{"member": "e⁻ + ReMe → Re⁺ + CH3 + 2 e⁻", "note": "ωB97M-V is 0.38 eV from CCSD(T) for this value, so the main value is unsure.", "ωB97M-V": 10.01, "PBE0-D3(BJ)": 9.7, "r²SCAN-D4": 9.57, "B2GP-PLYP-D3(BJ)": 9.9, "CCSD(T)": 9.63}, {"member": "e⁻ + ReMe4 → ReMe3⁺ + CH3 + 2 e⁻", "ωB97M-V": 9.25, "PBE0-D3(BJ)": 9.08, "r²SCAN-D4": 8.91, "B2GP-PLYP-D3(BJ)": 9.21, "CCSD(T)": 9.2}], "agreement": {"margin": 0.05, "all methods": {"on_each_member's_sign": {"agree": 2, "disagree": 0}, "on_each_pair's_order": {"agree": 1, "disagree": 0}}, "PBE0-D3(BJ) against ωB97M-V": {"on_each_member's_sign": {"agree": 2, "disagree": 0}, "on_each_pair's_order": {"agree": 1, "disagree": 0}, "mean_difference": -0.24, "mean_absolute_difference_as_percent_of_the_mean_size": 2.5, "mean_absolute_difference_in_changes_between_members_as_percent_of_their_mean_size": 18.4}, "r²SCAN-D4 against ωB97M-V": {"on_each_member's_sign": {"agree": 2, "disagree": 0}, "on_each_pair's_order": {"agree": 1, "disagree": 0}, "mean_difference": -0.39, "mean_absolute_difference_as_percent_of_the_mean_size": 4.0, "mean_absolute_difference_in_changes_between_members_as_percent_of_their_mean_size": 13.2}, "B2GP-PLYP-D3(BJ) against ωB97M-V": {"on_each_member's_sign": {"agree": 2, "disagree": 0}, "on_each_pair's_order": {"agree": 1, "disagree": 0}, "mean_difference": -0.075, "mean_absolute_difference_as_percent_of_the_mean_size": 0.8, "mean_absolute_difference_in_changes_between_members_as_percent_of_their_mean_size": 9.2}, "CCSD(T) against ωB97M-V": {"on_each_member's_sign": {"agree": 2, "disagree": 0}, "on_each_pair's_order": {"agree": 1, "disagree": 0}, "mean_difference": -0.215, "mean_absolute_difference_as_percent_of_the_mean_size": 2.2, "mean_absolute_difference_in_changes_between_members_as_percent_of_their_mean_size": 43.4}}}]}